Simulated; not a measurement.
{"formula": "RhCu5Al6", "space_group": "Cmmm", "property": "relaxed structure and formation energy", "method": {"name": "r²SCAN", "program": "dft", "known_error": "On alloys and other crystals with few anions or none in our tests, it missed measured formation enthalpies by 0.05 eV per atom and volumes by 1.5% on average. Its competing phases and elements may have used any of our builds. Put on one zero, their energies agreed within 0.13 meV per atom in nine of ten, but about one magnetic run in fifty ended in another state."}, "notes": ["A learned potential took the relaxation's first steps, and DFT finished it. No distortion of lower symmetry was looked for, except any that an order of spins or orbitals brings, so the crystal may be unstable against one.", "The hull is built from a list of measured and predicted phases of these elements, in the same method. Most of those were relaxed by a learned potential and then loosely by DFT, which in a few left the potential's cell as it was.", "In our tests the cohesive energies of 22 transition metals missed by 0.4 eV per atom on average, and a compound carries its elements' errors in proportion.", "The states at the Fermi level are averaged over about 0.1 eV.", "A label such as Cu1 counts that element's sites, in the structure's order.", "The formation energy is relative to fcc Rh, fcc Cu and fcc Al.", "Our list of phases has no other structure of this formula, so none was compared."], "structure": {"cell": {"a": 4.184, "b": 12.553, "c": 5.917}, "sites": [["Rh", "2a", 0, 0, 0], ["Cu", "2d", 0, 0, 0.5], ["Cu", "4i", 0, 0.3361, 0], ["Cu", "4j", 0, 0.3298, 0.5], ["Al", "4l", 0, 0.5, 0.2547], ["Al", "8n", 0, 0.1671, 0.2478]], "relaxed_in": "r²SCAN", "before_relaxation": {"source": "a calculated one from the Alexandria database", "space_group": "Cmmm", "cell": {"a": 4.144, "b": 12.507, "c": 6.183}, "sites": [["Rh", "2a", 0, 0, 0], ["Cu", "2d", 0, 0, 0.5], ["Cu", "4i", 0, 0.3355, 0], ["Cu", "4j", 0, 0.3294, 0.5], ["Al", "4l", 0, 0.5, 0.2541], ["Al", "8n", 0, 0.1673, 0.2471]]}}, "values": {"formation_energy_eV_per_atom": -0.391, "energy_above_hull_meV_per_atom": 18, "cohesive_energy_eV_per_atom": 4.26, "band_gap_eV": 0.0, "states_at_fermi_level_per_eV_per_atom": 0.18, "unenhanced_sommerfeld_coefficient_mJ_per_K2_per_mol_of_atoms": 0.42, "density_g_per_cm3": 6.23, "volume_Å3_per_atom": 12.95, "magnetic_order": "none", "dimensions_of_bonding": 3, "is_polar": false, "nearest_neighbours_Å": {"Cu–Al": 2.53, "Rh–Al": 2.56}, "neighbours": {"Rh": "8 Al (4 at 2.56 and 4 at 2.58 Å) and 6 Cu (4 at 2.93 and 2 at 2.96 Å)", "Cu1": "8 Al (4 at 2.55 and 4 at 2.57 Å), 2 Rh at 2.96 Å and 4 Cu at 2.99 Å", "Cu2": "8 Al (6 at 2.55 and 2 at 2.58 Å), 2 Rh at 2.93 Å and 4 Cu (2 at 2.96 and 2 at 3.01 Å)", "Cu3": "8 Al (2 at 2.53, 4 at 2.57 and 2 at 2.58 Å) and 6 Cu (2 at 2.90, 2 at 2.96 and 2 at 2.99 Å)", "Al1": "6 Cu (4 at 2.55 and 2 at 2.58 Å), 2 Rh at 2.58 Å and 6 Al (1 at 2.90, 4 at 2.96 and 1 at 3.01 Å)", "Al2": "7 Cu at 2.53 to 2.58 Å, 1 Rh at 2.56 Å and 6 Al at 2.93 to 2.98 Å"}, "lowest_mixture_of_other_formulas": [{"formula": "CuAl", "space_group": "C2/m", "share_of_atoms": 0.667, "formation_energy_eV_per_atom": -0.238, "structure_is_from": "the Materials Project"}, {"formula": "RhCuAl2", "space_group": "Cmme", "share_of_atoms": 0.333, "formation_energy_eV_per_atom": -0.754, "structure_is_by_analogy": true}], "energy_above_that_mixture_meV_per_atom": 18}, "notes_on_the_results": {"notes": ["No lower state came from starting with parallel spins."]}, "run_times": {"relaxation_and_ground_state": ["The learned potential PET-MAD, first guess at the structure, which DFT may not use (12 atoms): 23 s on 4 vCPUs (AMD EPYC).", "r²SCAN single point, 5 runs (12 atoms): from 8 s (192 k-points, light settings) to 25 s (560 k-points) on 4 vCPUs (AMD EPYC), summing to 84 s.", "r²SCAN relaxation, 2 runs (12 atoms, 5 steps): 11 s (270 k-points) and 14 s (560 k-points) on 16 vCPUs (AMD EPYC).", "r²SCAN single point with band energies (12 atoms, 320 k-points, bands at 244 k-points): 11 s on 16 vCPUs (AMD EPYC).", "Together these used 17 vCPU-minutes."]}}